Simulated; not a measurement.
{"formula": "TaFeRuZn", "space_group": "F-43m", "property": "altermagnetism and spin splitting", "method": {"name": "r²SCAN", "program": "dft", "known_error": "Its classing of a given order agreed with a second analysis for all 137 antiferromagnets in our tests, so it is as sure as the calculated order and structure."}, "notes": ["The values leave out spin–orbit coupling.", "The remaining notes are on the crystal's structure and ground state.", "r²SCAN puts the magnetic metals Cr, Fe and Co too low in energy beside many of their compounds, so one that has been made can seem unstable, most of all where that element is among its competing phases.", "r²SCAN can give a metal moments that are too large, or that the real one lacks, and can choose the wrong order."], "caution": "The crystal's structure or ground state is in some doubt; see the notes after the results.", "structure": {"cell": {"a": 6.076}, "sites": [["Ta", "4a", 0, 0, 0], ["Fe", "4c", 0.25, 0.25, 0.25], ["Ru", "4d", 0.75, 0.75, 0.75], ["Zn", "4b", 0.5, 0.5, 0.5]], "relaxed_in": "r²SCAN", "starting_structure": "a calculated one from the Open Quantum Materials Database"}, "values": {"is_altermagnet": false, "largest_spin_moment_within_a_sphere_μB": 2.18}, "ground_state": {"method": "r²SCAN", "program": "dft", "energy_above_hull_meV_per_atom": 131, "magnetic_order": "antiferromagnetic"}, "notes_on_the_results": {"notes": ["In the calculated order, spins are opposed in 2/3 of the Fe–Fe pairs at 4.30 Å and in 1/3 at 6.08 Å. The real crystal's pattern can be another.", "It isn't an altermagnet, since a translation takes one spin's atoms to the other's, which makes the two spins' bands the same at every k-point. None of the orders that were searched is one.", "The remaining notes are on the crystal's structure and ground state.", "In its magnetic order, a distortion strains the crystal by up to 3.0%, which is averaged out in the structure that is given."]}}